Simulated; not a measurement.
{"formula": "Cs2Sr(TeO3)2", "space_group": "R-3m", "property": "orbital make-up of the electronic states", "method": {"name": "r²SCAN, with Löwdin's projections of the states", "program": "our DFT code", "known_error": "In our tests on 61 crystals, our DFT code and VASP agreed within 0.05 eV on a centre and 1 point on a share nine times in ten, but another choice of orbitals often changes a share by 10 to 60% of itself, and typically moves a centre by 0.1 eV, or by 0.3 for an early metal's d and 0.7 for a metal's p."}, "notes": ["Our DFT code projects the states on free atoms' orbitals, made orthogonal by Löwdin's method, and our own script averages over energy, so counts and shares are approximate.", "A shell's centre is the mean energy of the middle 80% of its filled states, over all its element's atoms, and its marks are the means around their 10% and 90% points. Its count includes its share of the bonds, so a formally empty shell has one too.", "What a shell has below the lowest energy that is counted, as in the 2s bands of N, O and F, is left out, so its count can be short.", "Energies are from the valence-band top, and states are counted down to −12 eV, or −17 for Cs 5p and Te 5s. A shell may have gaps between its marks, so its centre is a mean and needn't be a level. Weight in a distant band can pull a mark far out, and the centre too.", "The shares of the highest filled and the lowest empty state are means over any states that are degenerate with them. Those within 0.3 eV can differ, since a flatter band nearby can outweigh that state.", "The rest of the states lies in shells that aren't named, such as most elements' outer s, or in no orbital, as between the atoms. Most metals' empty p shells aren't projected on, so their neighbours' counts and shares take in part of that weight.", "The empty d shell of Sr is projected on for the shares, and not for the counts.", "The empty d shell of Cs isn't projected on, so the other atoms' shares take in part of that weight.", "The d shell of Sr is wide enough to take in part of the neighbours' states, so its weight in the filled states can be too high.", "These states are calculated without spin–orbit coupling, which would split Cs 5p and Te 5p.", "The remaining notes are on the crystal's structure and ground state.", "The gap in r²SCAN is typically 20 to 30% too narrow, by our tests."], "values": {"filled_shells": {"Cs 5p": {"electrons_per_atom": 6.0, "centre_eV": -6.71, "lower_mark_eV": -7.2, "upper_mark_eV": -6.0}, "Te 5s": {"electrons_per_atom": 1.2, "centre_eV": -7.83, "lower_mark_eV": -8.9, "upper_mark_eV": -0.6}, "Te 5p": {"electrons_per_atom": 2.1, "centre_eV": -3.62, "lower_mark_eV": -5.0, "upper_mark_eV": -1.3}, "O 2p": {"electrons_per_atom": 5.1, "centre_eV": -1.79, "lower_mark_eV": -4.4, "upper_mark_eV": -0.5}}, "shares_within_0.3_eV_of_the_valence_band_top_percent": {"O 2p": 73, "Te 5p": 10, "Te 5s": 9, "the rest": 8}, "shares_within_0.3_eV_of_the_conduction_band_bottom_percent": {"Te 5p": 45, "O 2p": 30, "Sr 4d": 2, "the rest": 23}, "shares_of_the_highest_filled_state_percent": {"O 2p": 75, "Te 5p": 8, "Te 5s": 8, "the rest": 9}, "shares_of_the_lowest_empty_state_percent": {"Te 5p": 42, "O 2p": 30, "Sr 4d": 1, "the rest": 27}}, "structure": {"cell": {"a": 6.303, "c": 21.24}, "sites": [["Cs", "6c", 0, 0, 0.192], ["Sr", "3a", 0, 0, 0], ["Te", "6c", 0, 0, 0.3724], ["O", "18h", 0.1545, 0.8455, 0.5903]], "relaxed_in": "r²SCAN", "starting_structure": "a calculated one, made by putting other elements into a structure from the Materials Project or the Crystallography Open Database and relaxing it with the learned potential PET-OMat"}, "ground_state": {"method": "r²SCAN", "program": "our DFT code", "energy_above_hull_meV_per_atom": 8, "magnetic_order": "none"}, "notes_on_the_results": {"notes": ["The highest energy at which Cs 5p holds most of the states is −6.11 eV, and the next band begins 1.85 eV above that."]}, "run_times": {"this_property": ["Our DFT code, r²SCAN single point with density of states, 2 runs (11 atoms, 5×5×5 k-mesh, 11×11×11 k-mesh for the density of states): 25 to 32 s each on 16 vCPUs (Intel Xeon).", "Of these, the runs added for the analysis of the shells (methods run: r²SCAN) used 8.5 vCPU-minutes.", "Of these, the runs added for the analysis of the band edges (methods run: r²SCAN) used 6.7 vCPU-minutes.", "A calculation may also rest on runs that weren't added for it."]}}